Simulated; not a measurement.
{"formula": "SrCuTaS4", "space_group": "P2_1/m", "property": "Bader charges", "method": {"name": "r²SCAN+rVV10, with Bader's analysis of the density", "program": "our DFT code", "known_error": "In our tests on over 100 crystals, our DFT code's and VASP's mean charges of an element differed by 0.01 e in the median, and by about 0.3 e at most, in perchlorates, where our DFT code's match a calculation with all the electrons."}, "notes": ["Sites are numbered by element in the order of the structure's list, and are given only where an element's atoms differ by 0.05 e or more.", "A Bader charge is not an oxidation state: in a salt it's usually smaller, and in an alloy it also counts how the atoms share the space.", "Our own script averages the atoms' charges, and gives any maximum of the density on a bond between two like atoms of a non-metal or metalloid to those atoms.", "The values leave out spin–orbit coupling.", "The remaining notes are on the crystal's structure and ground state.", "r²SCAN+rVV10 puts Cu's and Ag's filled d levels too high, so such a compound's gap is typically 0.6 to 1.1 eV too narrow, and can close."], "structure": {"cell": {"a": 5.682, "b": 7.841, "c": 7.777, "beta": 100.26}, "sites": [["Sr", "2e", 0.1874, 0.25, 0.1058], ["Cu", "2e", 0.3026, 0.25, 0.6957], ["Ta", "2e", 0.7929, 0.25, 0.6958], ["S", "2e", 0.495, 0.25, 0.4595], ["S", "2e", 0.6158, 0.25, 0.937], ["S", "4f", 0.0515, 0.024, 0.7311]], "relaxed_in": "r²SCAN+rVV10", "starting_structure": "a calculated one from the Alexandria database"}, "values": {"mean_charges_e": {"Sr": 1.58, "Cu": 0.5, "Ta": 2.02, "S": -1.02}, "charges_of_unlike_sites_e": {"S1": -0.97, "S2": -1.06, "S3": -1.03}, "mean_basin_volumes_Å3": {"Sr": 19.8, "Cu": 13.7, "Ta": 14.2, "S": 30.7}}, "ground_state": {"method": "r²SCAN+rVV10", "program": "our DFT code", "energy_above_hull_meV_per_atom": 105, "magnetic_order": "none"}, "run_times": {"this_property": ["Our DFT code, r²SCAN+rVV10 single point with Bader charges (14 atoms, 120 k-points): 13 s on 16 vCPUs (AMD EPYC)."]}}